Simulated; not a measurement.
{"material": "amorphous SiO₂/largely crystalline HfO₂ with an oxide layer of 50% La and 50% Y", "family": "dipole layers between amorphous silica and largely crystalline hafnia", "design": {"dopant": "Y", "codopant": "La", "share": 50}, "added_cations_1e14_per_cm2": {"La": 3.63, "Y": 3.63}, "method": "Learned potentials made this structure. NEP89 quenched the two films, and PET-MAD relaxed them, and then, with every mass set to 25 u, melted the middle of the stack at 5000 K, held it at 3200 K for 4.5 ps, cooled it to 1400 K in 9 ps and then to 100 K, and relaxed it. r²SCAN at 500 eV (PAW, Γ point, dipole correction) then relaxed it for up to 12 steps, towards 0.12 eV/Å. Atoms tagged 0 stayed where the potentials put them, and those tagged 2 moved as one body. The undoped stacks' and crystalline oxides' values were calculated beforehand in the DFT code, with the same PAW files. A threshold shift is the vacuum step of a blank, which is the same stack with a layer of HfO₂, less this stack's.", "check_against_measurements": "This method missed its check: for six elements, differences between mean shifts were 0.32 V off, where 0.25 was allowed and predicting no change gives 0.44. That supports a large change's direction, and not its size. The other quantities are unchecked. Measured with Y alone, in other stacks: −0.14 V for 0.1 nm of its oxide, and −0.22 V for 0.7 nm (Zheng et al., IEEE Transactions on Electron Devices, 2022).", "limits": "There is no silicon channel, gate metal or fixed charge, and the layer was put at the interface by hand. The potentials have no explicit long-range electrostatics. PET-MAD's energies favour large dipoles more than r²SCAN's do, so it probably exaggerates differences between layers. The slab's free faces can set its gap. The melt's height is fixed by an assumed volume for each oxide, which the added thickness mostly repeats.", "note": "This is one small glass. Its step scatters from glass to glass by 0.6 to 1.2 V, depending on the layer, so only the mean of many is a prediction. A state's shares are as the DFT code divides it among the atoms, and another division would give other shares.", "zero_of_the_shifts": "The blank only adds HfO₂ to HfO₂, which should shift nothing, yet its vacuum step lies 0.26 ± 0.05 V from that of the stack with no layer, for an unknown cause. So the zero of these shifts is unsure by about that much, and those from the blank were mostly more negative than the measured ones.", "threshold_shift_of_all_cells_V": {"mean": -0.47, "standard_error": 0.073, "cells": 127, "mean_from_the_stack_with_no_layer": -0.209}, "r2SCAN": {"vacuum_step_hafnia_less_silica_eV": 0.534, "slab_gap_eV": 3.564, "highest_filled_state_shares": {"O": 0.95, "Si": 0.0, "Hf": 0.04, "La": 0.0, "Y": 0.0}, "lowest_empty_state_shares": {"O": 0.7, "Si": 0.21, "Hf": 0.01, "La": 0.05, "Y": 0.04}, "threshold_shift_V": -2.16, "largest_force_left_eV_per_angstrom": 0.243, "dopants": {"La": {"effective_coordination_number": 4.74, "oxygen_bond_angstrom": 2.397, "share_of_its_oxygens_on_Si": 0.26, "share_of_its_oxygens_on_Hf": 0.79}, "Y": {"effective_coordination_number": 5.2, "oxygen_bond_angstrom": 2.255, "share_of_its_oxygens_on_Si": 0.47, "share_of_its_oxygens_on_Hf": 0.58}}, "Si_O_Si_bridges": 42, "oxygens_on_one_Si": 12, "O_O_bonds": 0}, "structure_from_the_learned_potentials": {"cell_angstrom": [10.5, 10.5, 29.0], "elements": "O Si O O O O O O O O O O O Si Si Si O O Si Si O O O O Si Si O Si Si O Si O Si O O O O Si O Si Si O O O Si O O O O O Si O O O O O O O Si O Si O Si O O Si Si Si Si O O O O Hf O O O Hf O O O Hf O O Hf O O Hf Hf O O Hf O O O O Hf O O O O Hf Hf O Hf O Hf Hf O Hf O O O Hf O O Hf O O Hf O O O Hf Hf O Hf O O O O Hf Hf O O Hf O O O O O Hf O O O O La La O Y La La Y O Y O O O Y O O O O O", "tags": "10011000111011110011001000001110011011000111110101101001111000011100110012112122211122112221111112212122222121121222112122112111221221122111222111111111111111111111", "positions_angstrom": [[7.401, 8.709, 12.153], [8.002, 7.991, 5.929], [7.133, 3.147, 7.3], [7.884, 6.445, 9.23], [2.825, 5.576, 10.931], [8.863, 3.274, 5.392], [6.727, 7.056, 5.542], [1.797, 2.548, 8.379], [8.343, 6.254, 11.8], [0.239, 2.089, 15.568], [3.405, 7.893, 9.756], [3.029, 1.208, 6.465], [0.196, 0.204, 12.393], [4.37, 0.475, 11.76], [0.126, 3.964, 11.765], [10.285, 9.564, 13.485], [7.755, 9.486, 5.267], [6.931, 1.698, 5.043], [7.836, 4.837, 12.358], [1.966, 6.99, 16.577], [6.109, 5.636, 7.675], [7.339, 0.576, 7.403], [10.464, 3.698, 10.146], [2.779, 5.827, 8.281], [5.842, 5.8, 6.088], [6.678, 1.872, 8.17], [9.803, 2.257, 7.848], [6.895, 0.259, 5.845], [4.56, 8.954, 9.349], [1.94, 5.565, 15.871], [2.27, 5.969, 12.449], [10.271, 7.116, 8.06], [10.006, 3.238, 6.529], [2.198, 6.923, 18.247], [6.941, 3.817, 11.34], [5.298, 10.439, 5.847], [5.153, 1.936, 11.49], [6.841, 2.138, 11.27], [10.113, 4.796, 6.975], [2.876, 5.554, 6.681], [8.895, 7.682, 8.719], [7.14, 1.833, 9.713], [1.05, 2.705, 12.297], [4.758, 10.05, 10.507], [8.678, 7.88, 11.679], [0.742, 5.361, 12.276], [8.03, 8.326, 7.514], [5.103, 5.838, 9.937], [1.516, 6.285, 6.096], [4.857, 10.236, 13.117], [1.181, 1.183, 11.648], [4.183, 9.732, 8.013], [7.522, 1.391, 12.479], [0.881, 2.665, 5.88], [4.234, 6.1, 5.957], [9.171, 8.359, 10.162], [1.055, 9.506, 14.457], [2.765, 0.791, 11.809], [3.508, 6.275, 9.67], [3.01, 3.944, 6.487], [10.464, 6.344, 6.636], [6.355, 4.455, 5.273], [4.367, 0.51, 7.05], [9.187, 3.903, 12.589], [0.606, 1.208, 10.129], [6.294, 6.507, 9.002], [2.219, 2.569, 6.799], [7.271, 3.165, 5.687], [0.356, 2.451, 9.119], [5.887, 8.084, 9.045], [9.401, 7.14, 5.63], [5.075, 1.674, 7.953], [7.34, 9.976, 19.502], [9.092, 10.054, 23.529], [3.882, 9.926, 19.979], [7.176, 3.37, 16.416], [5.592, 8.591, 22.136], [9.019, 5.886, 19.819], [2.092, 0.814, 21.949], [2.093, 3.339, 22.137], [7.343, 0.848, 23.905], [6.92, 9.773, 13.82], [8.967, 10.11, 14.266], [9.054, 7.256, 18.336], [7.341, 7.472, 22.425], [3.841, 6.098, 23.896], [5.605, 4.548, 18.264], [3.912, 3.342, 18.75], [2.093, 10.056, 23.53], [3.843, 8.906, 23.957], [9.09, 0.808, 21.946], [5.624, 0.528, 19.754], [9.075, 1.949, 18.304], [7.339, 4.686, 20.013], [1.714, 1.655, 18.164], [7.318, 7.166, 20.345], [7.425, 3.263, 18.563], [3.843, 0.848, 23.9], [2.093, 8.589, 22.138], [3.917, 3.28, 16.712], [5.593, 6.065, 21.944], [2.073, 5.722, 19.912], [3.842, 2.223, 22.43], [9.092, 3.334, 22.14], [5.592, 4.808, 23.526], [7.339, 3.658, 23.955], [3.841, 7.475, 22.427], [0.269, 3.216, 18.761], [7.341, 8.906, 23.952], [3.878, 8.488, 18.481], [3.74, 1.945, 20.226], [0.344, 3.655, 23.955], [7.349, 1.939, 20.263], [5.593, 10.057, 23.529], [9.094, 8.585, 22.137], [0.34, 6.096, 23.905], [9.073, 0.522, 19.736], [3.859, 7.291, 20.23], [9.096, 6.058, 21.944], [2.046, 0.484, 19.818], [2.087, 6.063, 21.946], [3.843, 3.658, 23.955], [0.295, 4.679, 20.18], [0.238, 8.383, 18.578], [0.342, 7.469, 22.431], [0.403, 7.18, 20.262], [5.675, 6.018, 19.815], [9.93, 8.196, 12.675], [0.343, 8.905, 23.957], [7.342, 6.099, 23.897], [3.068, 0.471, 15.533], [2.092, 4.807, 23.528], [7.341, 2.221, 22.431], [0.287, 9.899, 20.081], [3.906, 4.784, 20.141], [0.343, 2.22, 22.429], [5.592, 3.34, 22.135], [0.656, 7.936, 16.575], [9.158, 4.438, 18.269], [0.324, 1.948, 20.32], [5.595, 0.814, 21.948], [9.092, 4.806, 23.529], [0.34, 0.846, 23.901], [6.467, 8.435, 15.103], [6.816, 0.715, 15.281], [9.579, 9.903, 17.836], [2.214, 3.415, 15.165], [8.535, 2.159, 14.85], [2.055, 4.205, 18.461], [4.963, 1.306, 16.221], [5.606, 4.857, 15.96], [7.341, 8.725, 17.412], [1.039, 0.19, 16.463], [3.083, 4.889, 13.36], [4.877, 3.988, 12.607], [2.546, 7.451, 12.921], [5.207, 9.941, 17.794], [3.31, 7.888, 16.209], [3.19, 9.047, 14.337], [6.788, 4.908, 13.577], [4.761, 3.03, 14.391], [2.052, 9.553, 18.242], [5.606, 1.976, 18.341], [5.514, 7.23, 18.143]]}, "structure_after_r2SCAN": {"cell_angstrom": [10.5, 10.5, 29.0], "elements": "O Si O O O O O O O O O O O Si Si Si O O Si Si O O O O Si Si O Si Si O Si O Si O O O O Si O Si Si O O O Si O O O O O Si O O O O O O O Si O Si O Si O O Si Si Si Si O O O O Hf O O O Hf O O O Hf O O Hf O O Hf Hf O O Hf O O O O Hf O O O O Hf Hf O Hf O Hf Hf O Hf O O O Hf O O Hf O O Hf O O O Hf Hf O Hf O O O O Hf Hf O O Hf O O O O O Hf O O O O La La O Y La La Y O Y O O O Y O O O O O", "tags": "10011000111011110011001000001110011011000111110101101001111000011100110012112122211122112221111112212122222121121222112122112111221221122111222111111111111111111111", "positions_angstrom": [[7.22, 8.635, 12.039], [8.002, 7.991, 5.929], [7.133, 3.147, 7.3], [7.889, 6.423, 9.173], [2.891, 5.498, 10.99], [8.863, 3.274, 5.392], [6.727, 7.056, 5.542], [1.797, 2.548, 8.379], [8.224, 6.203, 11.677], [-0.253, 2.302, 15.813], [3.395, 7.852, 9.75], [3.029, 1.208, 6.465], [-0.123, 0.116, 12.166], [4.19, 0.579, 11.629], [0.035, 3.916, 11.759], [10.064, 9.518, 13.352], [7.755, 9.486, 5.267], [6.931, 1.698, 5.043], [7.712, 4.824, 12.322], [1.122, 7.215, 16.134], [6.109, 5.636, 7.675], [7.339, 0.576, 7.403], [10.465, 3.714, 10.128], [2.779, 5.827, 8.281], [5.842, 5.8, 6.088], [6.678, 1.872, 8.17], [9.803, 2.257, 7.848], [6.895, 0.259, 5.845], [4.53, 8.937, 9.352], [0.88, 5.934, 15.233], [2.243, 6.028, 12.477], [10.271, 7.116, 8.06], [10.006, 3.238, 6.529], [1.262, 6.922, 17.78], [6.856, 3.77, 11.312], [5.298, 10.439, 5.847], [4.951, 2.007, 11.225], [6.655, 2.112, 11.229], [10.113, 4.796, 6.975], [2.876, 5.554, 6.681], [8.895, 7.682, 8.719], [7.126, 1.815, 9.706], [0.848, 2.59, 12.312], [4.676, 10.044, 10.492], [8.527, 7.826, 11.625], [0.796, 5.218, 12.329], [8.03, 8.326, 7.514], [5.107, 5.812, 9.93], [1.516, 6.285, 6.096], [4.69, 10.444, 13.018], [0.975, 1.091, 11.589], [4.183, 9.732, 8.013], [7.2, 1.29, 12.459], [0.881, 2.665, 5.88], [4.234, 6.1, 5.957], [9.103, 8.362, 10.152], [0.946, 9.557, 14.146], [2.567, 0.734, 11.677], [3.506, 6.24, 9.69], [3.01, 3.944, 6.487], [10.464, 6.344, 6.636], [6.355, 4.455, 5.273], [4.367, 0.51, 7.05], [9.089, 3.92, 12.553], [0.507, 1.184, 10.044], [6.294, 6.506, 9.004], [2.219, 2.569, 6.799], [7.271, 3.165, 5.687], [0.343, 2.464, 9.106], [5.872, 8.077, 9.056], [9.401, 7.14, 5.63], [5.075, 1.674, 7.953], [6.61, 9.92, 19.209], [8.335, 9.977, 23.079], [3.151, 9.814, 19.652], [6.38, 3.28, 16.081], [4.835, 8.513, 21.686], [8.286, 5.812, 19.359], [1.335, 0.736, 21.499], [1.336, 3.261, 21.688], [6.586, 0.77, 23.455], [6.627, 9.767, 13.642], [8.74, 10.044, 14.142], [8.383, 7.166, 17.865], [6.584, 7.394, 21.976], [3.084, 6.021, 23.447], [4.866, 4.426, 17.908], [3.052, 3.171, 18.234], [1.336, 9.978, 23.081], [3.086, 8.829, 23.507], [8.333, 0.73, 21.496], [4.857, 0.441, 19.348], [8.26, 1.885, 17.771], [6.61, 4.615, 19.641], [1.397, 1.68, 17.85], [6.545, 7.092, 19.834], [6.619, 3.195, 18.216], [3.086, 0.771, 23.451], [1.336, 8.511, 21.688], [3.316, 3.43, 16.144], [4.836, 5.987, 21.494], [1.274, 5.651, 19.409], [3.085, 2.146, 21.98], [8.335, 3.256, 21.691], [4.835, 4.73, 23.076], [6.582, 3.58, 23.506], [3.084, 7.397, 21.978], [-0.481, 3.119, 18.15], [6.584, 8.828, 23.502], [3.175, 8.395, 18.097], [3.069, 1.868, 19.841], [-0.413, 3.578, 23.506], [6.593, 1.879, 19.824], [4.836, 9.979, 23.079], [8.337, 8.508, 21.688], [-0.417, 6.019, 23.456], [8.344, 0.484, 19.311], [3.105, 7.155, 19.756], [8.339, 5.98, 21.495], [1.389, 0.412, 19.461], [1.33, 5.985, 21.497], [3.086, 3.58, 23.505], [-0.423, 4.571, 19.611], [-0.519, 8.398, 18.221], [-0.415, 7.391, 21.981], [-0.37, 7.098, 19.843], [4.913, 5.891, 19.387], [9.744, 8.087, 12.654], [-0.414, 8.827, 23.507], [6.585, 6.022, 23.447], [2.766, 0.43, 15.303], [1.335, 4.729, 23.079], [6.584, 2.143, 21.981], [-0.424, 9.851, 19.707], [3.029, 4.626, 19.605], [-0.414, 2.142, 21.98], [4.835, 3.263, 21.685], [-0.065, 8.306, 16.155], [8.365, 4.362, 17.807], [-0.432, 1.896, 19.765], [4.838, 0.737, 21.499], [8.335, 4.728, 23.079], [-0.417, 0.768, 23.451], [5.63, 8.426, 14.66], [6.526, 0.449, 15.325], [8.736, 9.86, 17.566], [1.407, 3.801, 15.059], [8.058, 2.085, 15.042], [1.254, 4.223, 17.712], [4.581, 1.538, 15.641], [4.997, 5.079, 15.688], [6.623, 8.699, 17.147], [0.787, 0.171, 16.109], [3.16, 5.192, 13.544], [4.714, 4.132, 12.36], [2.379, 7.579, 12.661], [4.549, 9.764, 17.547], [2.62, 7.886, 15.945], [3.158, 9.04, 14.165], [6.613, 4.998, 13.474], [4.656, 2.871, 13.887], [1.372, 9.518, 17.908], [4.805, 1.893, 17.89], [4.751, 7.019, 17.623]]}, "run_times": ["melt and quench of 2 cells with the learned potential PET-MAD, 64 runs (164 atoms): 2,555 to 6,030 s each on 4 vCPUs (AMD EPYC, Intel Xeon).", "r²SCAN relaxation, 128 runs (164 atoms): 91 to 1,056 s each on 16 vCPUs (AMD EPYC, Intel Xeon).", "HSE06 single point, 4 runs (164 atoms): 394 to 1,043 s each on 16 vCPUs (AMD EPYC, Intel Xeon)."]}